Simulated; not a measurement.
{"formula": "Sr6PtN", "space_group": "C2/m", "property": "one free layer's structure and bands, and the energy to peel it off the crystal", "method": {"name": "r²SCAN+rVV10", "program": "dft", "known_error": "Layers with moments or a Hubbard U are all but untested against measurement, and in our tests of r²SCAN+rVV10 on others its exfoliation energies lay within the wide scatter of measurements for three crystals and 35% under the one measurement for a fourth, and of gapless layers only graphene has been compared, whose work function it put 0.3 eV too low."}, "notes": ["The layer's values leave out spin–orbit coupling.", "The free layer keeps the order of spins that it has within the crystal, and no other was tried.", "r²SCAN can give a metal moments that the real one lacks, so the layer's may be false, and so may the bands that it has with them.", "The layer was relaxed with about 14 Å of vacuum between its images, keeping its symmetry, and wasn't tested for distortions or unstable vibrations. Its cell is converged to about 0.3% by its stress, with any steps made between relaxations in fixed cells.", "The space group and the ground state are the bulk crystal's, as are the sizes of the errors in the later notes, though their warnings about the method hold for the layer too."], "caution": "Some of these results are doubtful; see the notes after them.", "values": {"exfoliation_energy_meV_per_Å2": 50.0, "exfoliation_energy_meV_per_atom": 300, "layer_band_gap_eV": 0.0, "layer_states_at_fermi_level_per_eV_per_atom": 0.62, "layer_work_function_eV": 2.68, "layer_magnetic_order": "ferromagnetic", "layer_net_moment_μB_per_formula_unit": 0.96, "layer_thickness_between_outermost_nuclei_Å": 3.66, "layer_strain_when_freed_percent": {"least": -2.0, "greatest": 0.5}, "layer_spacing_in_the_crystal_Å": 6.32, "shortest_contact_between_layers_Å": 4.38}, "structure": {"free_layer": {"layer_group_in_its_standard_setting": "p112/m", "cell": {"a": 6.977, "b": 7.046, "gamma": 106.09}, "columns": ["element", "x", "y", "height_Å"], "atoms": [["Sr", 0.2673, 0.2766, -1.831], ["Sr", 0.7327, 0.7235, -1.831], ["Sr", 0.2719, 0.7378, 0.0], ["Sr", 0.7281, 0.2622, 0.0], ["Sr", 0.2673, 0.2766, 1.831], ["Sr", 0.7327, 0.7235, 1.831], ["Pt", 0.0, 0.0, 0.0], ["N", 0.5, 0.5, 0.0]], "relaxed_in": "r²SCAN+rVV10"}, "bulk_crystal": {"cell": {"a": 7.153, "b": 12.642, "c": 7.029, "beta": 107.44}, "sites": [["Sr", "4i", 0.2595, 0, 0.7203], ["Sr", "8j", 0.2163, 0.3539, 0.7365], ["Pt", "2a", 0, 0, 0], ["N", "2d", 0, 0.5, 0.5]], "relaxed_in": "r²SCAN+rVV10", "starting_structure": "a calculated one from the Alexandria database"}}, "ground_state": {"method": "r²SCAN+rVV10", "program": "dft", "energy_above_hull_meV_per_atom": 71, "magnetic_order": "ferromagnetic", "kind_of_order_is_decided_in_this_method": false}, "notes_on_the_results": {"notes": ["Those differ slightly, which adds to the error of any difference between the runs, and can by itself fail a check.", "The shortest contact between the crystal's layers is Sr–Sr, which may be partly a chemical bond, unlike those in the van der Waals crystals of our tests.", "The remaining notes are on the crystal's structure and ground state.", "The magnetic order is undecided, since no order with opposed spins was tried. DFT often gives a metal weak moments that the real one lacks, so this one's may not be real."]}, "run_times": {"this_property": ["r²SCAN+rVV10 single point, 5 runs (8 atoms, 704 k-points, spin-polarised): 2.6 to 6.1 min each on 16 vCPUs (AMD EPYC), summing to 20 min.", "r²SCAN+rVV10 single point, 2 runs (8 atoms, 64 k-points, spin-polarised, cell with vacuum): 8.1 to 8.4 min each on 16 vCPUs (AMD EPYC).", "r²SCAN+rVV10 relaxation in a fixed cell, 19 runs (8 atoms, 64 k-points, cell with vacuum): from 29 s (2 steps) to 19 min (spin-polarised, 5 steps) on 16 vCPUs, summing to 3.7 h.", "r²SCAN+rVV10 relaxation in a fixed cell, with its SCF unconverged (8 atoms, 64 k-points, spin-polarised, cell with vacuum, 2 steps): 10 min on 16 vCPUs (Intel Xeon).", "r²SCAN+rVV10 single point with band energies, 2 runs (8 atoms, 64 k-points, bands at 94 k-points, spin-polarised, cell with vacuum): 2.9 to 7.6 min each on 16 vCPUs (AMD EPYC).", "Together these used 74 vCPU-hours."]}}